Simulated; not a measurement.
{"formula": "Ni3Zn2Ge", "space_group": "P-3m1", "property": "optical response and colour of a metal", "method": {"name": "r²SCAN", "program": "dft", "known_error": "In our tests on 21 metals, its reflectance near 633 nm missed the measured one by 4 percentage points in the median, but by 19 to 28 in copper, TiN and AuAl₂, and in an earlier test by 38 in VN."}, "notes": ["The spectrum is that of independent particles, without local fields or spin–orbit coupling. The free electrons' damping isn't calculated, but taken as 0.1 eV. The transitions between bands are smeared by 0.1 eV, and their lifetimes, which would smooth peaks and dips, are left out.", "A reflectance is a flat surface's at normal incidence, and the colour is that of its mirror reflection in daylight. They and ε are means over polarisations. The film is free-standing and has that mean ε, and the sunlight is AM1.5G. The sphere is far smaller than the wavelength, and a value for a range is a mean over photon energy.", "The lowest plasmon is taken as the first energy at which ε₁ rises through zero with an ε₂ under 2, or under 5 if that zero is sharp. The strongest peak of energy loss can lie far higher. Over 8 eV ε₁ often grazes zero, so the plasmon can be many eV wide, and another zero could have counted. Its energy hasn't been tested against measurement."], "values": {"unscreened_plasma_energy_of_free_electrons_eV": 6.57, "least_unscreened_plasma_energy_over_polarisations_eV": 6.33, "polarisation_of_plasmon_and_onset": "none, as they are those of the mean ε", "lowest_plasmon_eV": 17.79, "interband_onset_eV": null, "reflectance_percent": {"450 nm": 41, "550 nm": 44, "633 nm": 49, "650 nm": 50}, "permittivity_at_633_nm": {"ε1": -2.5, "ε2": 11}, "interband_ε2": {"0.5 eV": 28, "0.75 eV": 12, "1 eV": 7.3, "1.25 eV": 8.1, "1.5 eV": 10, "2 eV": 10, "3 eV": 7.4, "5 eV": 7.8}, "plasmonic_quality_−ε1/ε2_at_633_nm": 0.23, "colour_CIELAB": {"L*": 72, "a*": 2, "b*": 5, "C*": 5}, "sunlight_absorbed_by_an_opaque_piece_percent": 40, "daylight_through_a_10_nm_film_percent": 39, "width_of_hyperbolic_range_eV": 0.0, "absorption_of_a_small_sphere_in_water_um2_per_um3": {"400 to 700 nm": 24, "700 to 1350 nm": 8.1}, "mean_interband_ε2_from_800_to_2500_nm": 12}, "structure": {"cell": {"a": 4.045, "c": 4.972}, "sites": [["Ni", "1a", 0, 0, 0], ["Ni", "2d", "1/3", "2/3", 0.3515], ["Zn", "2d", "1/3", "2/3", 0.8524], ["Ge", "1b", 0, 0, 0.5]], "relaxed_in": "r²SCAN", "starting_structure": "a calculated one from the Alexandria database"}, "ground_state": {"method": "r²SCAN", "program": "dft", "energy_above_hull_meV_per_atom": 15, "magnetic_order": "none"}, "notes_on_the_results": {"notes": ["The free electrons' plasma energy is 6.57 eV (6.7 across c and 6.3 along c). The mean ε₁ first rises through zero at 2.40 eV, but with an ε₂ of 10 that is too damped to count as a plasmon. The lowest zero that is sharp, or has little loss, is the plasmon at 17.79 eV.", "Up to 8 eV, the mean ε₂ of the transitions between bands has local peaks of 11 at 1.7 eV, 16 at 4.2 eV and 11 at 6.1 eV. It is already over 1 at 0.3 eV, the lowest energy that is looked at, so no onset is given. A clear window, in which it stays under 1 just above the plasmon, is looked for only where the plasmon lies under 5 eV.", "Between 0.5 and 5 eV, a small sphere of it in water absorbs with its most prominent peak at 3.11 eV, where its cross-section for each volume is 31 μm² per μm³ and ε is 1.4 + 7.2i. By 5 eV that cross-section has risen further, to 54. The sphere's plasmon needs ε₁ near −3.5 and a small ε₂.", "From 2.37 eV to 2.84 eV, ε₁ is negative for one polarisation and positive for another, and that is the widest of several such stretches. But to count as hyperbolic it has to be larger in size than ε₂ in both, and no such range is 0.05 eV wide. Within that stretch it comes nearest at 2.68 eV, where ε is 0.47 + 9.7i across c and −0.47 + 9.6i along c."]}, "run_times": {"this_property": ["r²SCAN single point with independent-particle optics (6 atoms, 972 k-points, 87 bands, k·p interpolation between the k-points): 80 s on 4 vCPUs (AMD EPYC)."]}}